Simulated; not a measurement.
{"material": "amorphous Ca₀.₆Si₀.₄O₁.₄ on monolayer WSe₂", "family": "amorphous insulators on monolayer channels", "design": {"channel": "WSe2", "host": "Ca", "guest": "Si", "share": 0.4, "nitrogen": 0}, "what": "one periodic stack of amorphous Ca₀.₆Si₀.₄O₁.₄ and monolayer WSe₂, with two interfaces", "formula": "Ca33W12H8O81Se24Si22", "method": "A stack is periodic, with one perfect trigonal prismatic sheet of 12 formula units between the two faces of a film of the insulator. The film was melted and quenched alone by the learned potential PET-MAD, with every mass set to 25 u, and four hydrogens on each face, which extra anions balance (two H₂O in an oxide). Restraints kept it within 21 Å, the anions apart, and each hydrogen on an anion near its face. That potential, with D3's dispersion, laid the sheet on the film and set the stack's height. Then r²SCAN+rVV10 relaxed its atoms for up to about eight steps at Γ, and r²SCAN at one other k-point lined up the sheet and the film's middle by the potentials at their atoms. The insulator's edges are medians over 6 cells of the glass alone, which PET-MAD quenched and r²SCAN relaxed. They are from PBE0 with 1/ε∞ of exact exchange, in one snapshot of PET-MAD's zero-point and 300 K vibrations. The sheet is cut from the 2H crystal, as r²SCAN+rVV10 relaxes that. Its edges are the free sheet's in HSE06, each moved as spin–orbit coupling moves r²SCAN's. The code is our DFT code, but for the crystal, the spin–orbit shifts and the glass's ε∞, which are VASP's.", "check_against_measurements": {"summary": "This method failed its check, against 20 barriers for holes by photoemission on MoS₂ and WS₂ of one or more layers. A change of insulator was 1.31 eV off (root mean square), where 0.5 was allowed and predicting no change gives 1.28. The values were 1.0 eV off, and the worst, one each of TiO₂ and ZnO, 2.5 eV. Three changes of channel on silica were 0.95 eV off, against 0.57. Six conduction edges by internal photoemission were from 0.4 eV too low to 1.4 eV too high. These figures are from before hydrogen was tethered to the anions in the melt. The channel's gap, which the barrier for electrons subtracts, is unchecked, as are the density, the permittivity and the bonds.", "properties": {}}, "caveats": ["The barriers rest on the dipoles of the film's faces, which the potential and the assumed amount of hydrogen set, and the standard errors leave that out. The potential feels no long-range field, and nothing keeps a film unpolarised. So a stack's barriers are for the film's middle, between faces whose own can differ by 2 eV. An insulator that is grown on a sheet may meet it quite differently, and its screening of the sheet's gap isn't included.", "A stack has a gap if r²SCAN gives it over 0.3 eV at its one k-point. The others are averaged in, and the mean is unsound if they are the majority.", "By our own rule, a cell is partly crystallised if its cations' strongest Bragg peak is over half a perfect crystal's. Glassy ones have 0.15 to 0.4 of it, and some lie between.", "The hybrid's gaps of these glasses can miss those of real films by about 2 eV either way. Silica's is 9.9 eV against a measured 8.9 (Afanas'ev and Stesmans, 2000).", "The quick quench leaves defects in some films, such as molecules of water, or silicon with under four anions."], "this_stack": {"electron_barrier_ev": 2.428, "hole_barrier_ev": 2.584, "r2scan_gap_at_one_k_point_ev": 2.261}, "mean_of_all_stacks": {"electron_barrier_ev": 2.675, "hole_barrier_ev": 2.337, "percent_with_a_gap": 100.0}, "partly_crystallised": false, "strongest_bragg_peak_of_the_cations": 0.151, "closest_pair_across_without_hydrogen": {"atoms": "Se–O", "angstrom": 2.88}, "hydrogens_on_no_anion": 0, "quench_ps": 14.1, "structure_from_learned_potential": {"lattice_angstrom": [[11.424, 0.0, 0.0], [-5.712, 9.894, 0.0], [0.0, 0.0, 25.859]], "sites_fractional": [["W", 0.169, 0.6701, 0.0614], ["Se", 0.8355, 0.3363, 0.9977], ["Se", 0.8374, 0.3379, 0.1261], ["W", 0.335, 0.0025, 0.0629], ["Se", 0.0027, 0.6704, 0.997], ["Se", 0.0028, 0.6705, 0.1262], ["W", 0.1702, 0.1697, 0.0619], ["Se", 0.837, 0.8365, 0.9969], ["Se", 0.8356, 0.8382, 0.1245], ["W", 0.3359, 0.5039, 0.0611], ["Se", 0.0055, 0.1715, 0.9973], ["Se", 0.0028, 0.1712, 0.1251], ["W", 0.5021, 0.8362, 0.0611], ["Se", 0.17, 0.5046, 0.9968], ["Se", 0.1697, 0.5042, 0.1256], ["W", 0.5039, 0.3372, 0.0625], ["Se", 0.1698, 0.0027, 0.9982], ["Se", 0.1679, 0.003, 0.1269], ["W", 0.6699, 0.6698, 0.0612], ["Se", 0.3371, 0.336, 0.9975], ["Se", 0.3365, 0.3381, 0.1258], ["W", 0.8372, 0.0044, 0.0606], ["Se", 0.5033, 0.6697, 0.9966], ["Se", 0.5036, 0.6706, 0.1253], ["W", 0.67, 0.1709, 0.0622], ["Se", 0.3356, 0.8377, 0.9973], ["Se", 0.336, 0.8352, 0.1261], ["W", 0.8367, 0.5037, 0.0619], ["Se", 0.5011, 0.1683, 0.9989], ["Se", 0.5036, 0.1704, 0.1269], ["W", 0.0031, 0.8369, 0.0619], ["Se", 0.6694, 0.5016, 0.998], ["Se", 0.6711, 0.5053, 0.1261], ["W", 0.0036, 0.3386, 0.0612], ["Se", 0.6688, 0.0045, 0.9973], ["Se", 0.6709, 0.0029, 0.1247], ["O", 0.9375, 0.3258, 0.464], ["O", 0.4266, 0.0612, 0.3348], ["O", 0.7856, 0.276, 0.2474], ["O", 0.654, 0.5457, 0.8813], ["O", 0.4242, 0.3949, 0.6802], ["O", 0.7257, 0.9022, 0.8804], ["Si", 0.6716, 0.9479, 0.3993], ["Ca", 0.164, 0.8375, 0.5042], ["Ca", 0.6077, 0.6507, 0.3825], ["O", 0.7268, 0.0483, 0.3489], ["O", 0.7719, 0.022, 0.6631], ["O", 0.2705, 0.9073, 0.4094], ["Ca", 0.7748, 0.5895, 0.5712], ["Si", 0.4314, 0.9511, 0.5693], ["Si", 0.6646, 0.4174, 0.8671], ["Ca", 0.3, 0.9049, 0.8399], ["O", 0.686, 0.4885, 0.7077], ["O", 0.0452, 0.4034, 0.8099], ["O", 0.3794, 0.3199, 0.8341], ["Ca", 0.2858, 0.7136, 0.4076], ["Ca", 0.1103, 0.2886, 0.5503], ["O", 0.4186, 0.4599, 0.3374], ["Ca", 0.6076, 0.1344, 0.7827], ["Si", 0.1859, 0.5348, 0.8338], ["Ca", 0.9389, 0.898, 0.4536], ["Ca", 0.8716, 0.1436, 0.2839], ["O", 0.9616, 0.5154, 0.6379], ["O", 0.5208, 0.7633, 0.8185], ["O", 0.9411, 0.4394, 0.324], ["Ca", 0.1561, 0.4713, 0.3154], ["O", 0.2899, 0.5895, 0.7807], ["O", 0.5231, 0.1533, 0.707], ["O", 0.1966, 0.0174, 0.7094], ["Ca", 0.4394, 0.8733, 0.3104], ["Si", 0.4306, 0.4287, 0.2771], ["O", 0.0348, 0.1467, 0.649], ["O", 0.5213, 0.98, 0.2377], ["O", 0.2717, 0.0999, 0.8919], ["O", 0.3702, 0.8586, 0.516], ["O", 0.3241, 0.4691, 0.2477], ["O", 0.6519, 0.4096, 0.518], ["O", 0.7232, 0.9927, 0.7903], ["Ca", 0.1229, 0.0104, 0.6213], ["O", 0.8822, 0.0985, 0.5641], ["Ca", 0.6097, 0.8175, 0.6432], ["Si", 0.5782, 0.4773, 0.6596], ["O", 0.079, 0.2436, 0.3228], ["O", 0.1226, 0.6905, 0.5683], ["Si", 0.9654, 0.4128, 0.7585], ["O", 0.618, 0.3932, 0.6197], ["Ca", 0.3082, 0.4965, 0.6991], ["O", 0.1816, 0.4848, 0.5071], ["Ca", 0.487, 0.2946, 0.3644], ["O", 0.8166, 0.7419, 0.2291], ["Ca", 0.1643, 0.2254, 0.8627], ["Si", 0.8101, 0.3947, 0.2873], ["O", 0.9803, 0.7462, 0.4064], ["O", 0.9341, 0.914, 0.7338], ["O", 0.3875, 0.8635, 0.766], ["Si", 0.2011, 0.116, 0.5116], ["O", 0.1757, 0.4679, 0.6208], ["Ca", 0.3527, 0.9395, 0.6858], ["Si", 0.6494, 0.4063, 0.4563], ["O", 0.8278, 0.2729, 0.7479], ["Si", 0.2729, 0.9993, 0.3598], ["O", 0.4125, 0.118, 0.8092], ["O", 0.5489, 0.2724, 0.8891], ["O", 0.3301, 0.9942, 0.5979], ["O", 0.1673, 0.474, 0.4067], ["O", 0.2447, 0.4663, 0.8716], ["Ca", 0.3802, 0.2222, 0.7401], ["O", 0.1678, 0.6592, 0.8522], ["Ca", 0.7677, 0.1665, 0.5146], ["O", 0.8187, 0.4415, 0.8803], ["O", 0.9043, 0.69, 0.4995], ["O", 0.9497, 0.0188, 0.2437], ["Ca", 0.4663, 0.5391, 0.8524], ["O", 0.1166, 0.1278, 0.7823], ["Ca", 0.9673, 0.7208, 0.7174], ["Ca", 0.2879, 0.6516, 0.5633], ["Si", 0.7425, 0.6165, 0.2698], ["O", 0.5662, 0.4676, 0.4284], ["O", 0.8074, 0.482, 0.4322], ["Si", 0.0817, 0.4619, 0.459], ["O", 0.1594, 0.9228, 0.3152], ["Ca", 0.0284, 0.7001, 0.3255], ["O", 0.7552, 0.8729, 0.4162], ["O", 0.5155, 0.8209, 0.3866], ["O", 0.6244, 0.6251, 0.6347], ["O", 0.6713, 0.0475, 0.4448], ["Ca", 0.7156, 0.7896, 0.7649], ["Si", 0.4002, 0.1999, 0.8581], ["O", 0.4853, 0.7256, 0.7153], ["Si", 0.0619, 0.6842, 0.624], ["O", 0.0966, 0.8703, 0.7949], ["Ca", 0.5403, 0.1785, 0.2586], ["O", 0.9378, 0.1701, 0.8744], ["O", 0.1612, 0.7397, 0.6726], ["O", 0.065, 0.4156, 0.7093], ["O", 0.2489, 0.206, 0.5653], ["O", 0.3897, 0.2721, 0.2693], ["O", 0.9588, 0.5472, 0.7611], ["Ca", 0.4662, 0.0397, 0.455], ["Ca", 0.7119, 0.2972, 0.6721], ["O", 0.6742, 0.3282, 0.3231], ["O", 0.6606, 0.3955, 0.8028], ["O", 0.0655, 0.6027, 0.4562], ["O", 0.5427, 0.9904, 0.8591], ["Si", 0.9328, 0.6281, 0.4481], ["O", 0.9035, 0.2766, 0.6299], ["Si", 0.0894, 0.9845, 0.7581], ["O", 0.9576, 0.7421, 0.6264], ["Si", 0.6245, 0.9221, 0.8397], ["Ca", 0.1553, 0.1144, 0.2871], ["Si", 0.0321, 0.423, 0.6475], ["O", 0.5977, 0.255, 0.4335], ["Ca", 0.1977, 0.2855, 0.397], ["O", 0.2602, 0.133, 0.3743], ["Ca", 0.4691, 0.2332, 0.5628], ["Ca", 0.9689, 0.6564, 0.836], ["O", 0.0776, 0.9653, 0.5279], ["O", 0.5542, 0.5558, 0.7726], ["O", 0.5648, 0.0923, 0.552], ["O", 0.7606, 0.6643, 0.3279], ["Ca", 0.7821, 0.2674, 0.3916], ["O", 0.8105, 0.6624, 0.7835], ["O", 0.2335, 0.6935, 0.3263], ["O", 0.8267, 0.534, 0.26], ["O", 0.454, 0.8503, 0.6084], ["Si", 0.894, 0.122, 0.6256], ["O", 0.5826, 0.523, 0.2527], ["Si", 0.4182, 0.7429, 0.7678], ["O", 0.1308, 0.1776, 0.474], ["O", 0.3284, 0.1041, 0.4923], ["Si", 0.6749, 0.5239, 0.7689], ["Ca", 0.9221, 0.1145, 0.7381], ["H", 0.8556, 0.835, 0.2419], ["H", 0.5639, 0.9689, 0.2076], ["H", 0.3225, 0.4653, 0.2105], ["H", 0.9475, 0.0145, 0.2065], ["H", 0.8318, 0.4129, 0.9141], ["H", 0.6938, 0.8668, 0.9146], ["H", 0.8587, 0.0801, 0.878], ["H", 0.9129, 0.2288, 0.8568]]}, "structure_after_r2scan": {"lattice_angstrom": [[11.424, 0.0, 0.0], [-5.712, 9.894, 0.0], [0.0, 0.0, 25.859]], "sites_fractional": [["W", 0.1901, 0.6748, 0.0622], ["Se", 0.8563, 0.3411, 0.9984], ["Se", 0.8589, 0.3426, 0.1273], ["W", 0.3563, 0.0072, 0.0636], ["Se", 0.0233, 0.675, 0.9978], ["Se", 0.0238, 0.6751, 0.1275], ["W", 0.1915, 0.1745, 0.0624], ["Se", 0.8579, 0.8412, 0.9972], ["Se", 0.8571, 0.843, 0.1256], ["W", 0.3571, 0.5086, 0.062], ["Se", 0.0268, 0.1759, 0.9974], ["Se", 0.0246, 0.176, 0.1264], ["W", 0.523, 0.841, 0.0623], ["Se", 0.1907, 0.5092, 0.9973], ["Se", 0.1903, 0.5084, 0.1267], ["W", 0.5246, 0.3417, 0.063], ["Se", 0.191, 0.007, 0.9985], ["Se", 0.1895, 0.008, 0.1281], ["W", 0.6905, 0.6746, 0.0622], ["Se", 0.3584, 0.3414, 0.9977], ["Se", 0.3573, 0.3421, 0.1268], ["W", 0.8584, 0.0093, 0.0614], ["Se", 0.524, 0.675, 0.9972], ["Se", 0.5242, 0.6749, 0.127], ["W", 0.6903, 0.1756, 0.0634], ["Se", 0.3565, 0.8423, 0.9978], ["Se", 0.356, 0.8393, 0.1273], ["W", 0.8572, 0.5084, 0.063], ["Se", 0.5224, 0.1731, 0.9991], ["Se", 0.5239, 0.1753, 0.1282], ["W", 0.0241, 0.8418, 0.0627], ["Se", 0.6905, 0.507, 0.9985], ["Se", 0.6913, 0.5094, 0.1276], ["W", 0.0248, 0.3424, 0.0619], ["Se", 0.6897, 0.0099, 0.9984], ["Se", 0.692, 0.008, 0.1266], ["O", 0.9259, 0.3201, 0.463], ["O", 0.4159, 0.0499, 0.3367], ["O", 0.7694, 0.2635, 0.2463], ["O", 0.6588, 0.5564, 0.8811], ["O", 0.4217, 0.3983, 0.6799], ["O", 0.7273, 0.9094, 0.8815], ["Si", 0.6609, 0.9381, 0.3985], ["Ca", 0.1554, 0.8325, 0.503], ["Ca", 0.5965, 0.6401, 0.3818], ["O", 0.7143, 0.0381, 0.348], ["O", 0.7692, 0.0221, 0.6652], ["O", 0.2579, 0.8964, 0.4105], ["Ca", 0.7732, 0.5869, 0.5707], ["Si", 0.4243, 0.9483, 0.5686], ["Si", 0.6662, 0.4259, 0.8674], ["Ca", 0.3008, 0.9132, 0.8398], ["O", 0.6817, 0.4887, 0.7076], ["O", 0.0478, 0.4113, 0.8106], ["O", 0.3824, 0.3304, 0.8336], ["Ca", 0.2756, 0.7042, 0.4069], ["Ca", 0.1059, 0.286, 0.5517], ["O", 0.405, 0.4445, 0.338], ["Ca", 0.6064, 0.138, 0.7823], ["Si", 0.1881, 0.5446, 0.8339], ["Ca", 0.9323, 0.8926, 0.4508], ["Ca", 0.8601, 0.1337, 0.2831], ["O", 0.9585, 0.5155, 0.639], ["O", 0.5236, 0.7715, 0.8177], ["O", 0.9275, 0.429, 0.3221], ["Ca", 0.1426, 0.4612, 0.3147], ["O", 0.2906, 0.5992, 0.7804], ["O", 0.5215, 0.1582, 0.7068], ["O", 0.1952, 0.0187, 0.7091], ["Ca", 0.4294, 0.863, 0.3098], ["Si", 0.4145, 0.4127, 0.2775], ["O", 0.0318, 0.1473, 0.6477], ["O", 0.5061, 0.9697, 0.2364], ["O", 0.2712, 0.1121, 0.8918], ["O", 0.3617, 0.8546, 0.5157], ["O", 0.3086, 0.4549, 0.2491], ["O", 0.6492, 0.4062, 0.5176], ["O", 0.7266, 0.9999, 0.7907], ["Ca", 0.1201, 0.0097, 0.6205], ["O", 0.8724, 0.0971, 0.565], ["Ca", 0.6073, 0.8199, 0.641], ["Si", 0.5758, 0.4793, 0.6593], ["O", 0.0658, 0.2334, 0.323], ["O", 0.1151, 0.6868, 0.568], ["Si", 0.9666, 0.4199, 0.7594], ["O", 0.6146, 0.3944, 0.6194], ["Ca", 0.3104, 0.5041, 0.6995], ["O", 0.1704, 0.4794, 0.5069], ["Ca", 0.4745, 0.2822, 0.3654], ["O", 0.7895, 0.7277, 0.2276], ["Ca", 0.1668, 0.2376, 0.8613], ["Si", 0.7958, 0.3839, 0.2856], ["O", 0.9707, 0.74, 0.4045], ["O", 0.9355, 0.9226, 0.7345], ["O", 0.3904, 0.8731, 0.7661], ["Si", 0.1975, 0.1156, 0.5106], ["O", 0.1719, 0.4675, 0.6208], ["Ca", 0.3524, 0.9428, 0.685], ["Si", 0.643, 0.4003, 0.4559], ["O", 0.8282, 0.2803, 0.7492], ["Si", 0.2606, 0.987, 0.3603], ["O", 0.4142, 0.1267, 0.81], ["O", 0.5491, 0.2825, 0.89], ["O", 0.324, 0.9924, 0.5973], ["O", 0.1558, 0.4655, 0.4061], ["O", 0.25, 0.4782, 0.8714], ["Ca", 0.3779, 0.2262, 0.7399], ["O", 0.1679, 0.6678, 0.8522], ["Ca", 0.7587, 0.1615, 0.5133], ["O", 0.8202, 0.4487, 0.88], ["O", 0.8979, 0.6867, 0.4981], ["O", 0.9355, 0.0052, 0.2444], ["Ca", 0.4709, 0.5502, 0.8522], ["O", 0.1221, 0.1388, 0.7808], ["Ca", 0.9738, 0.7309, 0.7179], ["Ca", 0.2809, 0.6481, 0.5621], ["Si", 0.7255, 0.6022, 0.2685], ["O", 0.5558, 0.4583, 0.4287], ["O", 0.799, 0.4775, 0.4305], ["Si", 0.0711, 0.455, 0.4584], ["O", 0.1495, 0.9109, 0.315], ["Ca", 0.0154, 0.6889, 0.3241], ["O", 0.7452, 0.8632, 0.4147], ["O", 0.505, 0.8109, 0.3861], ["O", 0.6232, 0.6274, 0.6344], ["O", 0.6613, 0.0372, 0.4443], ["Ca", 0.7153, 0.797, 0.7615], ["Si", 0.4015, 0.2101, 0.8584], ["O", 0.4864, 0.734, 0.7149], ["Si", 0.0585, 0.6839, 0.6242], ["O", 0.0975, 0.8797, 0.7959], ["Ca", 0.5251, 0.1669, 0.2591], ["O", 0.9403, 0.1796, 0.8762], ["O", 0.1605, 0.7415, 0.6721], ["O", 0.0652, 0.4194, 0.7103], ["O", 0.2447, 0.2026, 0.5653], ["O", 0.3725, 0.2558, 0.2699], ["O", 0.9619, 0.5554, 0.7618], ["Ca", 0.4573, 0.0326, 0.454], ["Ca", 0.7115, 0.3031, 0.6724], ["O", 0.6613, 0.3201, 0.3222], ["O", 0.662, 0.4041, 0.8032], ["O", 0.056, 0.5965, 0.4552], ["O", 0.5449, 0.997, 0.8592], ["Si", 0.9246, 0.623, 0.4466], ["O", 0.8998, 0.2765, 0.6321], ["Si", 0.0906, 0.9924, 0.7581], ["O", 0.9556, 0.7435, 0.6267], ["Si", 0.6276, 0.9292, 0.8399], ["Ca", 0.1394, 0.0995, 0.2884], ["Si", 0.0299, 0.4234, 0.6485], ["O", 0.5926, 0.2487, 0.4335], ["Ca", 0.1901, 0.2799, 0.3961], ["O", 0.246, 0.1197, 0.3748], ["Ca", 0.4653, 0.2321, 0.5624], ["Ca", 0.9676, 0.6652, 0.836], ["O", 0.0728, 0.9644, 0.5256], ["O", 0.5545, 0.5634, 0.7716], ["O", 0.5572, 0.0891, 0.5508], ["O", 0.7471, 0.6508, 0.3267], ["Ca", 0.7734, 0.26, 0.3901], ["O", 0.8108, 0.6697, 0.7813], ["O", 0.2225, 0.684, 0.3258], ["O", 0.8124, 0.5229, 0.2577], ["O", 0.448, 0.849, 0.6078], ["Si", 0.8887, 0.1215, 0.6264], ["O", 0.5655, 0.5054, 0.2524], ["Si", 0.4201, 0.7517, 0.7676], ["O", 0.1297, 0.1823, 0.4745], ["O", 0.3254, 0.1047, 0.4912], ["Si", 0.6747, 0.5304, 0.7682], ["Ca", 0.9228, 0.122, 0.7383], ["H", 0.8353, 0.8203, 0.2414], ["H", 0.5601, 0.9653, 0.2089], ["H", 0.313, 0.4633, 0.212], ["H", 0.9332, 0.9955, 0.2074], ["H", 0.8354, 0.418, 0.9128], ["H", 0.6945, 0.8792, 0.9161], ["H", 0.8616, 0.0893, 0.8797], ["H", 0.9146, 0.2378, 0.8584]]}, "definitions": "The barrier for holes is the channel's valence edge less the insulator's, and that for electrons is the insulator's conduction edge less the channel's. By our own rule, the glass's valence edge passes over one filled level for every 20 anions, which in oxides usually puts it 0.2 to 0.7 eV under the highest, and with nitrogen can put it further. Its conduction edge passes over up to as many empty levels that are spread over fewer than ten atoms.", "run_times": ["r²SCAN and HSE06 on the channel in our DFT code, 2 runs (3 to 12 atoms): 24 to 45 s each on 16 vCPUs (AMD EPYC, Intel Xeon).", "melt, quench and vibrations of the glass with PET-MAD, 6 runs (113 atoms): 1,828 to 2,548 s each on 4 vCPUs (AMD EPYC).", "r²SCAN relaxation of the glass in our DFT code, 6 runs (113 atoms): 233 to 663 s each on 16 vCPUs (AMD EPYC, Intel Xeon).", "levels of the glass in our DFT code, once with HSE06 and twice with dielectric-dependent PBE0, 6 runs (113 atoms): 206 to 513 s each on 16 vCPUs (AMD EPYC, Intel Xeon).", "melt and quench of the film with PET-MAD, 16 runs (144 atoms): 1,176 to 3,022 s each on 4 vCPUs (AMD EPYC, Intel Xeon).", "relaxation of the sheet on the film with PET-MAD and D3, 16 runs (180 atoms): 320 to 656 s each on 4 vCPUs (AMD EPYC, Intel Xeon).", "r²SCAN+rVV10 relaxation of the stack in our DFT code, 16 runs (180 atoms): 82 to 363 s each on 16 vCPUs (AMD EPYC, Intel Xeon)."]}